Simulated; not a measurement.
{"formula": "C20H12Ag2O4", "space_group": "C2/c", "property": "refractive index and optical absorption", "method": {"name": "r²SCAN+rVV10 by independent particles, moved to HSE06's gap, without excitons, local fields, phonons or spin–orbit coupling", "program": "dft", "known_error": "In our tests on 54 crystals with direct gaps over 1.2 eV, it missed the refractive index measured below the gap by 3% on average, while Abbe numbers were about a quarter too high, and absorption near the edge was often only half the measured."}, "notes": ["Local fields would lower the index and the absorption most for light polarised perpendicular to its layers. In our tests on four layered semiconductors, that index less the one within the layers was 0.2 to 0.6 too high, so a large birefringence may be half the real one, and a small one many times too small or of the wrong sign.", "The onsets share the error of HSE06's gap. In our tests on 80 compounds of Cu or Ag, HSE06 missed the measured gap by 0.35 eV on average, and was usually too narrow.", "The remaining notes are on the crystal's structure and ground state.", "r²SCAN+rVV10 puts Cu's and Ag's filled d levels too high, so such a compound's gap is typically 0.6 to 1.1 eV too narrow, and can close."], "structure": {"cell": {"a": 16.413, "b": 11.149, "c": 9.262, "beta": 113.12}, "sites": [["Ag", "8f", 0.0132, 0.1447, 0.407], ["H", "8f", 0.1055, 0.4723, 0.9745], ["H", "8f", 0.1354, 0.3714, 0.1798], ["H", "8f", 0.1546, 0.0899, 0.8778], ["H", "8f", 0.1686, 0.4019, 0.6385], ["H", "8f", 0.2274, 0.5025, 0.9006], ["H", "8f", 0.2615, 0.2847, 0.3984], ["C", "4e", 0, 0.381, 0.25], ["C", "4e", 0, 0.5151, 0.25], ["C", "4e", 0, 0.7648, 0.25], ["C", "4e", 0, 0.8988, 0.25], ["C", "8f", 0.0591, 0.4221, 0.8775], ["C", "8f", 0.0621, 0.2971, 0.8788], ["C", "8f", 0.1329, 0.2365, 0.0119], ["C", "8f", 0.1653, 0.2896, 0.1611], ["C", "8f", 0.1737, 0.1306, 0.9926], ["C", "8f", 0.236, 0.24, 0.2854], ["C", "8f", 0.2253, 0.366, 0.7351], ["C", "8f", 0.2423, 0.0791, 0.1183], ["O", "8f", 0.0197, 0.0488, 0.6472], ["O", "8f", 0.0462, 0.3296, 0.3778]], "relaxed_in": "r²SCAN+rVV10", "starting_structure": "a measured one from the Crystallography Open Database"}, "values": {"refractive_index_at_long_wavelengths": 1.88, "electronic_permittivity": 3.54, "refractive_index_at_589_nm": 1.95, "refractive_index_at_589_nm_by_polarisation": {"at 21° from a": 1.7, "along b": 2.02, "at 45° from c": 2.1}, "birefringence_at_long_wavelengths": 0.342, "birefringence_at_589_nm": 0.396, "abbe_number": 18, "onset_of_direct_absorption_at_1_per_μm_eV": 3.75, "onset_above_band_gap_eV": 0.03, "onset_of_direct_absorption_at_10_per_μm_eV": 4.22, "direct_absorption_at_589_nm_per_μm": 0, "efficiency_of_an_ideal_solar_cell_0.5_μm_thick_by_direct_absorption_percent": 0.4}, "ground_state": {"method": "r²SCAN+rVV10", "program": "dft", "energy_above_hull_meV_per_atom": 230, "magnetic_order": "none"}, "notes_on_the_results": {"notes": ["Every transition is moved up by 1.08 eV, which makes the least direct gap 3.75 eV, as in HSE06. The band gap in HSE06 is 3.72 eV, and without phonons nothing is absorbed between the two.", "The transition across r²SCAN+rVV10's least direct gap, at Γ, is weak: its Kane energy 2|p|²/m is 0.42 eV, as a mean over polarisations. That is summed over the 2 transitions within about 0.03 eV of the lowest. The first transition at that point whose mean Kane energy is 1 eV or more lies 0.49 eV higher.", "Some polarisation reaches 1 per μm at 3.75 eV, and at 4.57 eV all of them do, a spread of 0.82 eV. The first polarisation lies along b and the last at 23° from a, 90° apart.", "Up to 11 eV, the mean ε₂, smoothed by 0.1 eV, has peaks of 2.7 at 4.4 eV, 3.8 at 5.2 eV, 4.4 at 6.3 eV and 2.2 at 7.8 eV.", "The remaining notes are on the crystal's structure and ground state.", "Its volume ends 6% smaller than in the measured structure from which it began. The calculation leaves out thermal and zero-point expansion."]}, "run_times": {"this_property": ["HSE06 single point with band energies (76 atoms, 12 k-points, bands at 5 k-points): 39 s on 32 vCPUs (AMD EPYC).", "r²SCAN+rVV10 single point with independent-particle optics (76 atoms, 24 k-points, 12-point k-mesh for the optics, 340 bands, k·p interpolation between the k-points): 37 s on 16 vCPUs (AMD EPYC).", "r²SCAN+rVV10 single point with independent-particle optics (76 atoms, 24 k-points, 1 k-point for the optics, 107 empty bands): 32 s on 16 vCPUs (AMD EPYC).", "Together these used 39 vCPU-minutes."]}}